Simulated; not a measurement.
{"fragment": "Cl", "formula": "Cl", "covered_by": "F*, 15 in the cell, or 12.1 a nm²", "face": "tetragonal WSi₂(112)", "about": "Part of a network of reactions for the thermal atomic layer deposition of WSi2 on itself. The slab was cut from the crystal at rev-vdW-DF2's lattice (a = 3.226, c = 7.858 Å), and is 8.4 Å thick, with its lowest 57% of atoms held and Si outermost. In rev-vdW-DF2 it had the lowest surface energy of 19 endings of 9 low-index faces that aren't polar, each in its smallest cell, at chemical potentials midway between those of the film's equilibria with its two neighbouring solids. In rev-vdW-DF2's tests of this slab with Cl, CO and an adatom, a finer k-mesh than the energies' moved an energy of adsorption by up to 0.005 eV (0.3%), a wider cell (where the site was the same) by 0.04 eV (2.4%), and more held layers by 0.09 eV (5.5%), where the percentages are of those energies' mean size. Its outer atoms shift off their symmetric places, in patterns that lie within 0.02 eV a cell of one another. The film is taken to be this form of the crystal, though it may grow in another, or be amorphous.", "method": "Plane-wave PAW DFT in our DFT code. rev-vdW-DF2 made the structures and vibrations, from starts that learned potentials proposed, and r²SCAN+rVV10, optB88-vdW and RPBE are single points on those structures. optB88-vdW is close kin to rev-vdW-DF2, so their agreement shows little. RPBE has no dispersion, so it binds large fragments too weakly, to the slab and to each other. A star marks what is adsorbed. Energies are electronic, with no zero-point energy unless they say so. PET-MAD ran with D3 dispersion. The slab is W24Si60, with its lowest 48 atoms held, in a cell of 1.24 nm² by 25 Å, with a dipole correction. Its k-mesh is 2×2 shifted for structures and 3×3 for energies, which are extrapolated from a Gaussian smearing of 0.2 eV. Each energy had a search for lower electronic states. rev-vdW-DF2's also tested for a magnet, and the other methods have spin only where it found one. In a bond or a structure the slab's atoms are marked (s) and the layer's (l), and z is from the slab's highest atom under the layer alone. Atoms count as bonded within 1.22 times the sum of their covalent radii plus 0.1 Å, and hollows of different stacking aren't told apart. Wavenumbers are with the slab held still, so by the reduced mass the stretch of a bond to one of its atoms is too low, by up to about half where that atom is much the lighter. The layer is held still too, so the stretch of a heavy atom's bond to one of its light atoms can be several times too low. The layer's copies are spectators, and whatever the equation names is added to them. Every structure has that same count, which stay whole on the slab but are arranged anew, and its energy is taken against the layer alone, as its own search arranged it, which needn't be the lowest way. What is added can squeeze the spectators into the rest of a small cell, which can cost more than on a wide face at this coverage. Only a metal atom that is added, bare or in a complex, may bond to spectators, and not if one of its ligands is their like. Any other bond to one counts as another species, and so as another step. Whether such a layer would form, or last at a process's temperature, isn't tested here.", "the_layer_alone_in_rev-vdW-DF2": {"copies_by_their_bonds": {"F to 1 Si": 10, "F to 1 Si and 1 W": 4, "F to 2 Si": 1}, "it_rebuilds_the_face": "It moves atoms of the slab by up to about 1.5 Å."}, "known_errors": ["Against 9 binding energies of H, O and small molecules on Ru, Rh and Ir, derived from measurements, the mean absolute error was 0.33 eV (29% of the mean size) in rev-vdW-DF2, 0.49 (43%) in r²SCAN+rVV10, 0.33 (29%) in optB88-vdW and 0.29 (25%) in RPBE. In rev-vdW-DF2, all of them were too strong. RPBE's error is mostly that of NH₃ and two alkanes, which it binds too weakly or not at all. In rev-vdW-DF2, 7 differences between them of over 0.2 eV (0.61 on average) were 25% off, and 100% had the right sign. So rev-vdW-DF2 missed our pass mark (0.2 eV and 25%, with differences under 50% off and 85% right in sign). Trends between faces are barely tested. No measured case had a halogen, a precursor or a large ligand, or was on Mo or a compound.", "That check is of clean faces. Among spectators only two values were checked, water's binding among O on Ru and CO's barrier to burning among O on Rh (with 0.44 of a layer, against the measured 0.5), and the mean absolute error was 0.18 eV (20% of the mean size) in rev-vdW-DF2, 0.33 (37%) in r²SCAN+rVV10, 0.18 (21%) in optB88-vdW and 0.27 (30%) in RPBE. These are too few for a pass.", "A lower arrangement may exist. A fragment that is no step's reactant has seldom had such a start.", "Of 161 random states and tops on covered faces, a search twice as long from another seed found one lower by over 0.1 eV for 29 (18%), by 1.12 eV at most, and only a higher one for 25. It found one for 1 of the 2 that had none.", "In 14 random cases with no spin in the narrower cells, VASP's r²SCAN+rVV10 gave the saddles' heights over their two ends within 0.008 eV of this program's on average (1.0% of their mean size), and 0.04 eV at worst."], "search": "The learned potential PET-MAD relaxed 124 starts, and then 64 changes to the lowest. Some were set aside, as one of the slab's atoms left its site (6 starts). Another learned potential relaxed the lowest again. DFT relaxed 3 of the proposed structures.", "reaction": "Cl(g) → Cl*", "its_energy_eV": {"covered": {"rev-vdW-DF2": -3.07, "r²SCAN+rVV10": -3.14, "optB88-vdW": -3.19, "RPBE": -2.43, "range": "0.76 eV, 26% of their mean size (0.12 eV without RPBE)", "signs": "agree"}, "clean": {"rev-vdW-DF2": -3.82, "r²SCAN+rVV10": -3.93, "optB88-vdW": -3.8, "RPBE": -3.49}}, "rise_from_the_clean_face_eV": {"rev-vdW-DF2": 0.75, "r²SCAN+rVV10": 0.79, "optB88-vdW": 0.61, "RPBE": 1.06, "range": "0.45 eV, 56% of their mean size (0.18 eV without RPBE)", "signs": "agree"}, "in_rev-vdW-DF2": {"bonded": "Cl to 1 Si", "bonded_on_the_clean_face": "Cl to 1 Si", "bonds_to_the_slab_Å": {"Cl1–Si(s)": [2.06]}, "bader_charge_e": -0.68, "work_function_eV": {"the_layer_alone": 6.52, "with_it": 6.42}, "to_the_nearest_spectators_Å": ["Cl1–F(l) 3.19", "Cl1–F(l) 3.60", "Cl1–F(l) 3.65"], "structure_Å": "Cl1 0.00 0.00 1.20; Si(s) 0.22 0.14 -0.85; F(l) 3.08 -0.52 0.55; F(l) -2.27 -2.35 -0.31; F(l) 2.51 2.64 1.17"}, "notes_on_the_results": {"doubts": ["Cl*, with the layer, moves an atom of the slab by about 1.55 Å, so it doesn't simply lie on the face as that was cut."]}, "run_times": ["a search for a fragment's layers with the learned potential PET-MAD (113 atoms): 4,293 s on 16 vCPUs (AMD EPYC).", "anneals by molecular dynamics, and relaxations with a learned potential, and not DFT (99 atoms): 111 s on one shared H100.", "relaxations with a learned potential, and not DFT, 2 runs (99 to 100 atoms): 2 to 3 s each on one shared H100.", "rev-vdW-DF2 relaxation of a slab in our DFT code, 8 runs (99 to 100 atoms): 69 to 186 s each on 16 vCPUs (AMD EPYC, Intel Xeon).", "rev-vdW-DF2 single point on a slab in our DFT code, with a search for lower electronic states, 3 runs (99 to 100 atoms): 65 to 290 s each on 16 vCPUs (AMD EPYC, Intel Xeon).", "a search for a fragment's poses with the learned potential PET-MAD (85 atoms): 104 s on 16 vCPUs (AMD EPYC).", "a search for a fragment's poses among spectators with the learned potential PET-MAD (100 atoms): 829 s on 16 vCPUs (AMD EPYC).", "r²SCAN+rVV10 single point on a slab in our DFT code, with a search for lower electronic states, 2 runs (99 to 100 atoms): 90 to 165 s each on 16 vCPUs (AMD EPYC).", "optB88-vdW single point on a slab in our DFT code, with a search for lower electronic states, 2 runs (99 to 100 atoms): 44 to 46 s each on 16 vCPUs (AMD EPYC).", "RPBE single point on a slab in our DFT code, with a search for lower electronic states, 2 runs (99 to 100 atoms): 41 to 45 s each on 16 vCPUs (AMD EPYC).", "rev-vdW-DF2 force constants of an adsorbate by finite differences in our DFT code (100 atoms): 71 s on 16 vCPUs (AMD EPYC)."]}